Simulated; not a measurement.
{"series": "A molecule breaks one of a surface atom's bonds (the proton's relay: none; the surface: amorphous Si₂N₂O with 1.7 NH₂, 3.4 OH and 3.4 NH per nm²; the site: 1; the bond: to *NH (a back bond); the atom's end groups: (OH); the atom's bonds to the solid: 3)", "what_changes": "the etchant", "about": "These values are gathered from the members' own records, and the series may have further members that aren't given here. A pair of members is compared in the methods that have both. The methods disagree on it if two put it in opposite orders, each by more than any stated margin, and it's otherwise too close to tell if one is within that margin. Signs are counted likewise. A percentage is null where the mean size is within the margin. Agreement between methods doesn't show that they're right.", "quantities": [{"quantity": "the barrier from the lowest earlier minimum on the surface to the saddle, in eV"}, {"quantity": "the largest rise on the whole way from the reactants to the products, any desorption included, in eV"}, {"quantity": "the saddle's energy from the gas, in eV", "methods_and_checks": ["Plane-wave PAW DFT on slabs in VASP 6.6.1, with no zero-point terms. A learned potential proposed the structures, r²SCAN+rVV10 converged them, and any other method is a single point on those. Where 17 saddles from the same search were set against experiments, mostly for small molecules on silicon and metals, r²SCAN+rVV10's energy from the gas was off by 0.38 eV on average (70% of their mean size), and too low in 16. Against seven measured activation energies of eliminations from silanes, halodisilanes and germanes in the gas, r²SCAN+rVV10 with zero-point terms was off by 0.18 eV on average (8%), and missed our mark on the changes between like reactions (0.28 eV off, or about 100% of their mean size). On those molecules ωB97M-V (7%) and CCSD(T) (5%) met our marks. The highest step of one atom's removal didn't predict the measured activation energies of eight whole etches of Si and SiO₂, and missed our mark. Three of those, all by halogens or their atoms, had a stage for which no path to a stable product was found, and the other five were off by 0.8 eV on average (about 80%). These checks, and any counts of repeated searches, are from calculations in our DFT code, another code. The quickest 26 of 28 steps that were searched afresh in both codes had the same sort of outcome, though in one a search found only a part of the path. Their r²SCAN+rVV10 barriers and other energies differed by a mean 0.018 eV (under 2%), and by at most 0.05 eV but for two reaction energies (0.13 and 0.28 eV), whose searches probably found different products. The other 2 weren't compared. RPBE has no dispersion term, so can put a state that dispersion binds, as it does a large adsorbed molecule, far too high. The methods' agreement is therefore also counted without it."], "members": [{"member": "HCl", "note": "Its own record lists a doubt. Its path starts with one bond already parted, for which no saddle was located. In its adsorbed complex a proton is shared or has passed to a base.", "r²SCAN+rVV10": 0.04, "HSE06-D3(BJ)": 0.05, "rev-vdW-DF2": 0.04, "RPBE": 0.52}, {"member": "HF", "note": "Its own record lists a doubt.", "r²SCAN+rVV10": 0.15, "HSE06-D3(BJ)": 0.26, "rev-vdW-DF2": 0.14, "RPBE": 0.5}, {"member": "H₂O", "note": "Its own record lists a doubt.", "r²SCAN+rVV10": 0.74, "HSE06-D3(BJ)": 0.84, "rev-vdW-DF2": 0.72, "RPBE": 1.21}], "agreement": {"margin": 0.03, "all methods but RPBE": {"on_each_member's_sign": {"agree": 3, "disagree": 0}, "on_each_pair's_order": {"agree": 3, "disagree": 0}}, "all methods": {"on_each_member's_sign": {"agree": 3, "disagree": 0}, "on_each_pair's_order": {"agree": 2, "disagree": 0, "too_close_to_tell": 1}}, "HSE06-D3(BJ) against r²SCAN+rVV10": {"on_each_member's_sign": {"agree": 3, "disagree": 0}, "on_each_pair's_order": {"agree": 3, "disagree": 0}, "mean_difference": 0.0733, "mean_absolute_difference_as_percent_of_the_mean_size": 23.7, "mean_absolute_difference_in_changes_between_members_as_percent_of_their_mean_size": 14.3}, "rev-vdW-DF2 against r²SCAN+rVV10": {"on_each_member's_sign": {"agree": 3, "disagree": 0}, "on_each_pair's_order": {"agree": 3, "disagree": 0}, "mean_difference": -0.01, "mean_absolute_difference_as_percent_of_the_mean_size": 3.2, "mean_absolute_difference_in_changes_between_members_as_percent_of_their_mean_size": 2.9}, "RPBE against r²SCAN+rVV10": {"on_each_member's_sign": {"agree": 3, "disagree": 0}, "on_each_pair's_order": {"agree": 2, "disagree": 0, "too_close_to_tell": 1}, "mean_difference": 0.433, "mean_absolute_difference_as_percent_of_the_mean_size": 139.8, "mean_absolute_difference_in_changes_between_members_as_percent_of_their_mean_size": 18.6}}}, {"quantity": "the adsorption energy, in eV"}, {"quantity": "the reaction energy, in eV", "methods_and_checks": ["Plane-wave PAW DFT on slabs in VASP 6.6.1, with no zero-point terms. A learned potential proposed the structures, r²SCAN+rVV10 converged them, and any other method is a single point on those. Where 17 saddles from the same search were set against experiments, mostly for small molecules on silicon and metals, r²SCAN+rVV10's energy from the gas was off by 0.38 eV on average (70% of their mean size), and too low in 16. Against seven measured activation energies of eliminations from silanes, halodisilanes and germanes in the gas, r²SCAN+rVV10 with zero-point terms was off by 0.18 eV on average (8%), and missed our mark on the changes between like reactions (0.28 eV off, or about 100% of their mean size). On those molecules ωB97M-V (7%) and CCSD(T) (5%) met our marks. The highest step of one atom's removal didn't predict the measured activation energies of eight whole etches of Si and SiO₂, and missed our mark. Three of those, all by halogens or their atoms, had a stage for which no path to a stable product was found, and the other five were off by 0.8 eV on average (about 80%). These checks, and any counts of repeated searches, are from calculations in our DFT code, another code. The quickest 26 of 28 steps that were searched afresh in both codes had the same sort of outcome, though in one a search found only a part of the path. Their r²SCAN+rVV10 barriers and other energies differed by a mean 0.018 eV (under 2%), and by at most 0.05 eV but for two reaction energies (0.13 and 0.28 eV), whose searches probably found different products. The other 2 weren't compared. RPBE has no dispersion term, so can put a state that dispersion binds, as it does a large adsorbed molecule, far too high. The methods' agreement is therefore also counted without it."], "members": [{"member": "HCl", "note": "Its own record lists a doubt. In its adsorbed complex a proton is shared or has passed to a base. It's to the lowest product found. The path's own is -0.64 eV in r²SCAN+rVV10. ", "r²SCAN+rVV10": -0.8, "HSE06-D3(BJ)": -0.74, "rev-vdW-DF2": -0.65, "RPBE": -0.02}, {"member": "HF", "note": "Its own record lists a doubt. It's to the lowest product found. The path's own is -1.09 eV in r²SCAN+rVV10.", "r²SCAN+rVV10": -1.3, "HSE06-D3(BJ)": -1.1, "rev-vdW-DF2": -1.09, "RPBE": -0.6}, {"member": "H₂O", "note": "Its own record lists a doubt. It's to the lowest product found. The path's own is -0.96 eV in r²SCAN+rVV10.", "r²SCAN+rVV10": -1.04, "HSE06-D3(BJ)": -0.89, "rev-vdW-DF2": -0.85, "RPBE": -0.27}], "agreement": {"margin": 0.03, "all methods but RPBE": {"on_each_member's_sign": {"agree": 3, "disagree": 0}, "on_each_pair's_order": {"agree": 3, "disagree": 0}}, "all methods": {"on_each_member's_sign": {"agree": 2, "disagree": 0, "too_close_to_tell": 1}, "on_each_pair's_order": {"agree": 3, "disagree": 0}}, "HSE06-D3(BJ) against r²SCAN+rVV10": {"on_each_member's_sign": {"agree": 3, "disagree": 0}, "on_each_pair's_order": {"agree": 3, "disagree": 0}, "mean_difference": 0.137, "mean_absolute_difference_as_percent_of_the_mean_size": 13.1, "mean_absolute_difference_in_changes_between_members_as_percent_of_their_mean_size": 28.0}, "rev-vdW-DF2 against r²SCAN+rVV10": {"on_each_member's_sign": {"agree": 3, "disagree": 0}, "on_each_pair's_order": {"agree": 3, "disagree": 0}, "mean_difference": 0.183, "mean_absolute_difference_as_percent_of_the_mean_size": 17.5, "mean_absolute_difference_in_changes_between_members_as_percent_of_their_mean_size": 12.0}, "RPBE against r²SCAN+rVV10": {"on_each_member's_sign": {"agree": 2, "disagree": 0, "too_close_to_tell": 1}, "on_each_pair's_order": {"agree": 3, "disagree": 0}, "mean_difference": 0.75, "mean_absolute_difference_as_percent_of_the_mean_size": 71.7, "mean_absolute_difference_in_changes_between_members_as_percent_of_their_mean_size": 16.0}}}]}